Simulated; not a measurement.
{"formula": "In4Se3", "space_group": "Pnnm", "property": "sound speeds, the Debye temperature, and rough estimates of the thermal conductivity", "method": {"name": "Christoffel's equation for sound, starting from the crystal as relaxed in vdW-DF3-opt2", "program": "VASP 6.6.1", "run_in": "vdW-DF3-opt2", "by_quantity": ["Debye temperature, longitudinal speed of sound, transverse speed of sound: vdW-DF3-opt2, from the elastic constants"], "in_general": "The elastic constants, from strained cells in the ground state's own method, give the speeds and the Debye temperature. Cahill's model gives the conductivity of a glass, and Slack's formula a rough one for the crystal, with no scattering calculated and the anharmonicity guessed from Poisson's ratio. In our test on 51 measured crystals, with r²SCAN's elastic constants, Slack's was typically off by a factor of 2.6, either way. The ground state's own program gives the stresses. Our own scripts fit the elastic constants to them, and apply the published formulas."}, "structure": {"cell": {"a": 12.388, "b": 15.262, "c": 4.142}, "sites": [["In", "4g", 0.0224, 0.1838, 0], ["In", "4g", 0.1038, 0.4238, 0], ["In", "4g", 0.1449, 0.0302, 0], ["In", "4g", 0.1627, 0.7094, 0], ["Se", "4g", 0.3453, 0.4198, 0], ["Se", "4g", 0.3516, 0.0935, 0], ["Se", "4g", 0.3644, 0.7701, 0]], "relaxed_in": "vdW-DF3-opt2", "starting_structure": "a calculated one from the Materials Project"}, "values": {"longitudinal_sound_speed_of_a_polycrystal_in_km/s": 3.03, "shear_sound_speed_of_a_polycrystal_in_km/s": 1.68, "Debye_mean_of_the_sound_speeds_in_km/s": 1.85, "highest_sound_speed_in_any_direction_in_km/s": 3.41, "lowest_sound_speed_in_any_direction_in_km/s": 1.26, "acoustic_impedance_of_a_polycrystal_in_MRayl": 17.9, "Debye_temperature_from_the_elastic_constants_in_K": 182, "least_lattice_thermal_conductivity_at_300_K_by_Cahill's_model_in_W/(m_K)": 0.38, "lattice_thermal_conductivity_at_300_K_by_Slack's_formula_in_W/(m_K)": 0.8}, "notes_on_the_results": {"notes": ["Sound, from the elastic constants by VASP's vdW-DF3-opt2: in a polycrystal 3.03 km/s lengthwise and 1.68 in shear, from a bulk modulus of 31.9 GPa, a shear modulus of 16.7 GPa and a density of 5.91 g/cm³. Its acoustic impedance is 17.9 MRayl.", "The three waves' speeds in km/s are 3.19, 1.71 and 1.56 along a; 2.56, 2.14 and 1.71 along b; 3.22, 2.14 and 1.56 along c. Over all directions they range from 1.26 to 3.41.", "Debye temperature: 182 K, from a mean speed of 1.85 km/s, which is over the single crystal's directions and weights the slowest waves most.", "Cahill's model gives 0.38 W/(m K) at 300 K for the conductivity that its lattice would have as a glass, which is roughly the least that it could have.", "Slack's formula gives 0.77 W/(m K) at 300 K, for 28 atoms in the primitive cell and a Grüneisen parameter of 1.64, which is only guessed from Poisson's ratio, 0.28. No scattering of phonons was calculated."]}, "run_times": {"this_calculation": ["The learned potential PET-OMat, finite-difference Hessian to precondition DFT's relaxation, 7 runs (28 atoms): 8 to 11 s each on 4 vCPUs (Intel Xeon), summing to 69 s.", "VASP, vdW-DF3-opt2 relaxation in a fixed cell for the elastic constants, 7 runs (28 atoms, 280 k-points): from 87 min to 3.8 h (both of those: 3 steps) on 32 vCPUs, summing to 17 h.", "VASP, vdW-DF3-opt2 single point for the elastic constants (28 atoms, 280 k-points): 33 min on 32 vCPUs (Intel Xeon).", "Together these used 546 vCPU-hours."]}}